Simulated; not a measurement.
{"formula": "NbCo2", "space_group": "Fd-3m", "property": "magnetic order and moments", "units": {"net spin moment": "μB per formula unit", "spin moment of Nb": "μB", "spin moment of Co": "μB"}, "notes": ["An atom's calculated moment is the spin within a sphere whose radius is about 0.4 of its shortest bond. That isn't what is measured: in an ionic crystal it leaves out part of the ion's spin, a tenth in one test. So no difference from a measured moment is worked out.", "The measured volume is a single paper's, mostly at room temperature, and other papers' can differ from it by 1 or 2%.", "A ground state's magnetic order is among collinear orders.", "A ground state's net spin moment is of the spins alone.", "A ground state's spin moment of Nb is of the spin within an atomic sphere.", "A ground state's spin moment of Co is of the spin within an atomic sphere.", "A hybrid's magnetic order is among a few collinear orders from r²SCAN's search.", "The starting structure is a measured one from the Crystallography Open Database, with 6 atoms in the primitive cell.", "Each ground state has the lowest of a few collinear magnetic orders, which needn't be the real crystal's.", "A method without structure_from relaxed the crystal itself. Its time sums all of its runs on this crystal, with any search of magnetic orders. A method with structure_from starts from that ground state, whose runs its time leaves out, and so does one with relaxed_again_from, which then relaxes the crystal by its own method. Runs on elements and free atoms, which many crystals share, are mostly left out too. Machines differ, so like runs' times can differ severalfold. K-points are counted before symmetry."], "calculated": {"the local density approximation": [{"method": "LDA", "program": "our DFT code", "values": {"magnetic order": "none", "net spin moment": 0.0, "spin moment of Nb": 0.0, "spin moment of Co": 0.0}, "volume_above_measured_percent": -8.0, "vCPU_hours": 0.2, "longest_run": "Our DFT code, LDA single point (12 atoms, 256 k-points, spin-polarised, light settings): 53 s on 4 vCPUs (AMD EPYC)"}], "GGAs": [{"method": "AM05", "program": "VASP 6.6.1", "values": {"magnetic order": "none", "net spin moment": 0.0, "spin moment of Nb": 0.0, "spin moment of Co": 0.0}, "volume_above_measured_percent": -5.9}, {"method": "BLYP", "program": "our DFT code", "qualified_as": {"magnetic order": "undecided"}, "values": {"magnetic order": "ferromagnetic", "net spin moment": 0.37, "spin moment of Nb": 0.03, "spin moment of Co": 0.2}, "volume_above_measured_percent": 1.9, "vCPU_hours": 0.25, "longest_run": "Our DFT code, BLYP single point (12 atoms, 216 k-points, spin-polarised, light settings): 44 s on 4 vCPUs (Intel Xeon)"}, {"method": "PBE", "program": "VASP 6.6.1", "qualified_as": {"magnetic order": "undecided"}, "values": {"magnetic order": "ferromagnetic", "net spin moment": 0.4, "spin moment of Nb": 0.03, "spin moment of Co": 0.22}, "volume_above_measured_percent": -1.9}, {"method": "PBE", "program": "our DFT code", "values": {"magnetic order": "none", "net spin moment": 0.0, "spin moment of Nb": 0.0, "spin moment of Co": 0.0}, "volume_above_measured_percent": -2.1, "vCPU_hours": 0.26, "longest_run": "Our DFT code, PBE single point (12 atoms, 216 k-points, spin-polarised, light settings): 48 s on 4 vCPUs (AMD EPYC)"}, {"method": "PBEsol", "program": "our DFT code", "values": {"magnetic order": "none", "net spin moment": 0.0, "spin moment of Nb": 0.0, "spin moment of Co": 0.0}, "volume_above_measured_percent": -5.6, "vCPU_hours": 0.12, "longest_run": "Our DFT code, PBEsol single point (12 atoms, 256 k-points, spin-polarised, light settings): 20 s on 4 vCPUs (AMD EPYC)"}, {"method": "PBEsol", "program": "VASP 6.6.1", "values": {"magnetic order": "none", "net spin moment": 0.0, "spin moment of Nb": 0.0, "spin moment of Co": 0.0}, "volume_above_measured_percent": -5.5}, {"method": "revPBE", "program": "our DFT code", "qualified_as": {"magnetic order": "undecided"}, "values": {"magnetic order": "ferromagnetic", "net spin moment": 0.62, "spin moment of Nb": 0.04, "spin moment of Co": 0.35}, "volume_above_measured_percent": -0.5, "vCPU_hours": 0.34, "longest_run": "Our DFT code, revPBE single point (12 atoms, 256 k-points, spin-polarised, light settings): 59 s on 4 vCPUs (Intel Xeon)"}, {"method": "RPBE", "program": "our DFT code", "qualified_as": {"magnetic order": "undecided"}, "values": {"magnetic order": "ferromagnetic", "net spin moment": 0.69, "spin moment of Nb": 0.05, "spin moment of Co": 0.38}, "volume_above_measured_percent": 0.1, "vCPU_hours": 0.59, "longest_run": "Our DFT code, RPBE single point (12 atoms, 216 k-points, spin-polarised, light settings): 69 s on 4 vCPUs (AMD EPYC)"}], "GGAs with dispersion forces": [{"method": "BEEF-vdW", "program": "VASP 6.6.1", "qualified_as": {"magnetic order": "undecided"}, "values": {"magnetic order": "ferromagnetic", "net spin moment": 0.74, "spin moment of Nb": 0.05, "spin moment of Co": 0.41}, "volume_above_measured_percent": -0.8}, {"method": "optB86b-vdW", "program": "VASP 6.6.1", "values": {"magnetic order": "none", "net spin moment": 0.0, "spin moment of Nb": 0.0, "spin moment of Co": 0.0}, "volume_above_measured_percent": -4.0}, {"method": "optB88-vdW", "program": "VASP 6.6.1", "values": {"magnetic order": "none", "net spin moment": 0.0, "spin moment of Nb": 0.0, "spin moment of Co": 0.0}, "volume_above_measured_percent": -2.5}, {"method": "PBE+D3", "program": "our DFT code", "values": {"magnetic order": "none", "net spin moment": 0.0, "spin moment of Nb": 0.0, "spin moment of Co": 0.0}, "volume_above_measured_percent": -5.0, "vCPU_hours": 0.21, "longest_run": "Our DFT code, PBE+D3 single point (12 atoms, 256 k-points, spin-polarised, light settings): 55 s on 4 vCPUs (AMD EPYC)"}, {"method": "rev-vdW-DF2", "program": "VASP 6.6.1", "values": {"magnetic order": "none", "net spin moment": 0.0, "spin moment of Nb": 0.0, "spin moment of Co": 0.0}, "volume_above_measured_percent": -3.7}, {"method": "revPBE+D3", "program": "our DFT code", "values": {"magnetic order": "none", "net spin moment": 0.0, "spin moment of Nb": 0.0, "spin moment of Co": 0.0}, "volume_above_measured_percent": -6.2, "vCPU_hours": 0.21, "longest_run": "Our DFT code, revPBE+D3 single point (12 atoms, 256 k-points, spin-polarised, light settings): 44 s on 4 vCPUs (AMD EPYC)"}, {"method": "rVV10", "program": "VASP 6.6.1", "values": {"magnetic order": "none", "net spin moment": 0.0, "spin moment of Nb": 0.0, "spin moment of Co": 0.0}, "volume_above_measured_percent": -0.2}, {"method": "vdW-DF-cx", "program": "VASP 6.6.1", "values": {"magnetic order": "none", "net spin moment": 0.0, "spin moment of Nb": 0.0, "spin moment of Co": 0.0}, "volume_above_measured_percent": -5.2}, {"method": "vdW-DF2", "program": "VASP 6.6.1", "qualified_as": {"magnetic order": "undecided"}, "values": {"magnetic order": "ferromagnetic", "net spin moment": 0.36, "spin moment of Nb": 0.02, "spin moment of Co": 0.2}, "volume_above_measured_percent": 4.4}, {"method": "vdW-DF3-opt2", "program": "VASP 6.6.1", "values": {"magnetic order": "none", "net spin moment": 0.0, "spin moment of Nb": 0.0, "spin moment of Co": 0.0}, "volume_above_measured_percent": -4.0}], "meta-GGAs": [{"method": "LAK", "program": "VASP 6.6.1", "values": {"magnetic order": "ferromagnetic", "net spin moment": 4.58, "spin moment of Nb": 0.56, "spin moment of Co": 2.17}, "volume_above_measured_percent": 8.8}, {"method": "MS2", "program": "VASP 6.6.1", "qualified_as": {"net spin moment": "in its own antiferromagnetic order"}, "notes": ["In our tests on magnetic metals, MS2's runs in VASP on one structure settled in states up to 0.17 eV per atom apart."], "values": {"magnetic order": "antiferromagnetic", "net spin moment": 0.0, "spin moment of Nb": 0.0, "spin moment of Co": 1.05}, "volume_above_measured_percent": -0.7}, {"method": "revTPSS", "program": "VASP 6.6.1", "qualified_as": {"magnetic order": "undecided"}, "values": {"magnetic order": "ferromagnetic", "net spin moment": 0.48, "spin moment of Nb": 0.04, "spin moment of Co": 0.27}, "volume_above_measured_percent": -5.2}, {"method": "r²SCAN", "program": "our DFT code", "notes": ["In our tests r²SCAN made most magnetic metals' net moments too large, a few by over half. A weak moment can be several times too large, and even a large one may not be real."], "values": {"magnetic order": "ferromagnetic", "net spin moment": 3.34, "spin moment of Nb": 0.29, "spin moment of Co": 1.6}, "volume_above_measured_percent": 0.2, "vCPU_hours": 0.35, "longest_run": "Our DFT code, r²SCAN relaxation (12 atoms, 256 k-points, spin-polarised, 7 steps): 75 s on 4 vCPUs (Intel Xeon Platinum 8375C)"}, {"method": "r²SCAN", "program": "VASP 6.6.1", "notes": ["In our tests r²SCAN made most magnetic metals' net moments too large, a few by over half. A weak moment can be several times too large, and even a large one may not be real."], "values": {"magnetic order": "ferromagnetic", "net spin moment": 3.32, "spin moment of Nb": 0.28, "spin moment of Co": 1.6}, "volume_above_measured_percent": 0.2}, {"method": "r²SCAN+D3", "program": "our DFT code", "notes": ["In our tests, without D3, r²SCAN made most magnetic metals' net moments too large, a few by over half. A weak moment can be several times too large, and even a large one may not be real."], "values": {"magnetic order": "ferromagnetic", "net spin moment": 3.3, "spin moment of Nb": 0.28, "spin moment of Co": 1.58}, "volume_above_measured_percent": -1.3, "vCPU_hours": 0.46, "longest_run": "Our DFT code, r²SCAN+D3 relaxation (6 atoms, 8×8×8 k-mesh, spin-polarised, 5 steps): 28 s on 4 vCPUs (AMD EPYC)"}, {"method": "r²SCAN+D4", "program": "our DFT code", "notes": ["In our tests, without D4, r²SCAN made most magnetic metals' net moments too large, a few by over half. A weak moment can be several times too large, and even a large one may not be real."], "values": {"magnetic order": "ferromagnetic", "net spin moment": 3.32, "spin moment of Nb": 0.29, "spin moment of Co": 1.59}, "volume_above_measured_percent": -0.5, "vCPU_hours": 0.5, "longest_run": "Our DFT code, r²SCAN+D4 single point (12 atoms, 256 k-points, spin-polarised, light settings): 69 s on 4 vCPUs (AMD EPYC)"}, {"method": "r²SCAN+rVV10", "program": "our DFT code", "notes": ["In our tests, without rVV10, r²SCAN made most magnetic metals' net moments too large, a few by over half. A weak moment can be several times too large, and even a large one may not be real."], "values": {"magnetic order": "ferromagnetic", "net spin moment": 3.31, "spin moment of Nb": 0.28, "spin moment of Co": 1.59}, "volume_above_measured_percent": -0.7, "vCPU_hours": 0.48, "longest_run": "Our DFT code, r²SCAN+rVV10 relaxation (6 atoms, 8×8×8 k-mesh, spin-polarised, 5 steps): 28 s on 4 vCPUs (AMD EPYC)"}], "hybrid functionals": [{"method": "B3LYP", "program": "our DFT code", "qualified_as": {"magnetic order": "undecided", "net spin moment": "in its own antiferromagnetic order"}, "notes": ["In a magnetic alloy or element, B3LYP has several states of the d orbitals, and one of lower symmetry may lie below this one. In our tests in HSE06 one did in four of eight such metals, by 0.04 to 0.21 eV per atom. Opposed spins can themselves lower the symmetry and reach such a state, so the difference between the two orders may be off by as much."], "values": {"magnetic order": "antiferromagnetic", "net spin moment": 0.0, "spin moment of Nb": 0.02, "spin moment of Co": 1.86}, "volume_above_measured_percent": 8.2, "vCPU_hours": 14, "longest_run": "Our DFT code, B3LYP relaxation (6 atoms, 6×6×6 k-mesh, spin-polarised, 8 steps): 20 min on 16 vCPUs (Intel Xeon)"}, {"method": "HSE06", "program": "our DFT code", "qualified_as": {"net spin moment": "in its own antiferromagnetic order"}, "notes": ["In a magnetic alloy or element, HSE06 has several states of the d orbitals, and one of lower symmetry may lie below this one. In our tests in HSE06 one did in four of eight such metals, by 0.04 to 0.21 eV per atom. Opposed spins can themselves lower the symmetry and reach such a state, so the difference between the two orders may be off by as much."], "values": {"magnetic order": "antiferromagnetic", "net spin moment": 0.0, "spin moment of Nb": 0.0, "spin moment of Co": 1.97}, "volume_above_measured_percent": 6.0, "vCPU_hours": 5.8, "longest_run": "Our DFT code, HSE06 relaxation (6 atoms, 6×6×6 k-mesh, spin-polarised, 5 steps): 7.4 min on 16 vCPUs (AMD EPYC)"}, {"method": "HSE06+D3", "program": "our DFT code", "qualified_as": {"magnetic order": "its energy against the other sort of order wasn't established"}, "values": {"magnetic order": "ferromagnetic", "net spin moment": 4.6, "spin moment of Nb": 0.51, "spin moment of Co": 2.08}, "volume_above_measured_percent": 0.9, "vCPU_hours": 6.4, "longest_run": "Our DFT code, HSE06+D3 single point (6 atoms, 6×6×6 k-mesh, spin-polarised): 11 min on 16 vCPUs (AMD EPYC)"}, {"method": "HSEsol", "program": "our DFT code", "qualified_as": {"magnetic order": "undecided", "net spin moment": "in its own antiferromagnetic order"}, "notes": ["In a magnetic alloy or element, HSEsol has several states of the d orbitals, and one of lower symmetry may lie below this one. In our tests in HSE06 one did in four of eight such metals, by 0.04 to 0.21 eV per atom. Opposed spins can themselves lower the symmetry and reach such a state, so the difference between the two orders may be off by as much."], "values": {"magnetic order": "antiferromagnetic", "net spin moment": 0.0, "spin moment of Nb": 0.0, "spin moment of Co": 1.91}, "volume_above_measured_percent": 2.0, "vCPU_hours": 9.2, "longest_run": "Our DFT code, HSEsol relaxation (6 atoms, 6×6×6 k-mesh, spin-polarised, 5 steps): 16 min on 16 vCPUs (Intel Xeon)"}, {"method": "PBE0", "program": "our DFT code", "qualified_as": {"net spin moment": "in its own antiferromagnetic order"}, "notes": ["In a magnetic alloy or element, PBE0 has several states of the d orbitals, and one of lower symmetry may lie below this one. In our tests in HSE06 one did in four of eight such metals, by 0.04 to 0.21 eV per atom. Opposed spins can themselves lower the symmetry and reach such a state, so the difference between the two orders may be off by as much."], "values": {"magnetic order": "antiferromagnetic", "net spin moment": 0.0, "spin moment of Nb": 0.0, "spin moment of Co": 1.97}, "volume_above_measured_percent": 6.0, "vCPU_hours": 11, "longest_run": "Our DFT code, PBE0 single point (6 atoms, 6×6×6 k-mesh, spin-polarised): 9.4 min on 16 vCPUs (Intel Xeon)"}, {"method": "r²SCAN0", "program": "our DFT code", "qualified_as": {"net spin moment": "in its own antiferromagnetic order"}, "notes": ["In a magnetic alloy or element, r²SCAN0 has several states of the d orbitals, and one of lower symmetry may lie below this one. In our tests in HSE06 one did in four of eight such metals, by 0.04 to 0.21 eV per atom. Opposed spins can themselves lower the symmetry and reach such a state, so the difference between the two orders may be off by as much."], "values": {"magnetic order": "antiferromagnetic", "net spin moment": 0.0, "spin moment of Nb": 0.03, "spin moment of Co": 2.08}, "volume_above_measured_percent": 7.6, "vCPU_hours": 10, "longest_run": "Our DFT code, r²SCAN0 relaxation (6 atoms, 6×6×6 k-mesh, spin-polarised, 8 steps): 10 min on 16 vCPUs (AMD EPYC)"}, {"method": "r²SCANh", "program": "our DFT code", "qualified_as": {"magnetic order": "undecided"}, "notes": ["In a magnetic alloy or element, r²SCANh has several states of the d orbitals, and one of lower symmetry may lie below this one. In our tests in HSE06 one did in four of eight such metals, by 0.04 to 0.21 eV per atom. Opposed spins can themselves lower the symmetry and reach such a state, so the difference between the two orders may be off by as much."], "values": {"magnetic order": "ferromagnetic", "net spin moment": 3.44, "spin moment of Nb": 0.24, "spin moment of Co": 1.76}, "volume_above_measured_percent": 0.9, "vCPU_hours": 4.8, "longest_run": "Our DFT code, r²SCANh relaxation (6 atoms, 6×6×6 k-mesh, spin-polarised, 5 steps): 5.3 min on 16 vCPUs (AMD EPYC)"}]}, "without_a_value": [{"methods": ["r²SCAN in ABINIT", "r²SCAN-L in VASP", "OFR2 in VASP"], "why": "It gave no result. The electrons did not reach self-consistency."}, {"methods": ["PBE+U in our DFT code"], "why": "Our set-up doesn't run it: PBE+U's Hubbard U and elements' energies were fitted to oxides, and don't hold in an alloy."}, {"methods": ["SCAN in VASP"], "why": "Our set-up doesn't run it."}], "notes_on_the_results": {"notes_on_several_methods": [{"methods": ["MS2", "B3LYP", "HSE06", "HSE06+D3", "HSEsol", "PBE0", "r²SCAN0"], "note": "Its relaxed structure has space group I4_1/amd."}]}}